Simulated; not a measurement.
{"formula": "MnNiPdAu", "space_group": "I-4m2", "property": "magnetic moments under pressure", "method": {"name": "r²SCAN, from cells of slightly less and more volume with the shape and atoms relaxed, at 0 K", "program": "dft", "known_error": "In our tests of r²SCAN on three strongly magnetic metals, the net moment's fall with pressure was within 12% of the measured one in two of them, but three times too small in YFe₂, and in 29 crystals whose d ln m/d ln V was 1 or more, another meta-GGA found no magnetic order in half, and typically differed by a factor of two in the rest."}, "notes": ["The values leave out spin–orbit coupling.", "The remaining notes are on the crystal's structure and ground state.", "r²SCAN can give a metal moments that are too large, or that the real one lacks, and can choose the wrong order."], "caution": "Some of these results are doubtful; see the notes after them.", "structure": {"cell": {"a": 3.915, "c": 7.501}, "sites": [["Mn", "2a", 0, 0, 0], ["Ni", "2b", 0, 0, 0.5], ["Pd", "2c", 0, 0.5, 0.25], ["Au", "2d", 0, 0.5, 0.75]], "relaxed_in": "r²SCAN", "starting_structure": "a calculated one from the Alexandria database"}, "values": {"log_moment_slope_with_log_volume": 0.53, "hydrostatic_bulk_modulus_GPa": 157}, "ground_state": {"method": "r²SCAN", "program": "dft", "energy_above_hull_meV_per_atom": 97, "magnetic_order": "antiferromagnetic"}, "notes_on_the_results": {"notes": ["With 2% less and more volume (steps of 0.02 in ln V), and the shape and atoms relaxed, in the same magnetic order, the pressure changes by +3.30 and −2.97 GPa, which is a bulk modulus of 157 GPa. Each 1% of volume changes a by 0.32% and c by 0.36%.", "The integral of the spin density's size, which is 1.35 μB per atom, changes by −1.08% when squeezed and by +1.04% when stretched, so d ln m/d ln V is 0.53.", "Its elastic constants didn't settle whether the structure is mechanically stable, and these results are for it with its symmetry kept."]}, "run_times": {"this_property": ["r²SCAN relaxation in a fixed cell, 7 runs (8 atoms, 810 k-points, spin-polarised, 1 step): 27 to 51 s each on 16 vCPUs (Intel Xeon), summing to 3.9 min."]}}